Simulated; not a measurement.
{"formula": "RbNaAgSb", "space_group": "P2_1/m", "property": "orbital make-up of the electronic states", "method": {"name": "r²SCAN+rVV10, with Löwdin's projections of the states", "program": "our DFT code", "known_error": "In our tests on 61 crystals, our DFT code and VASP agreed within 0.05 eV on a centre and 1 point on a share nine times in ten, but another choice of orbitals often changes a share by 10 to 60% of itself, and typically moves a centre by 0.1 eV, or by 0.3 for an early metal's d and 0.7 for a metal's p."}, "notes": ["Our DFT code projects the states on free atoms' orbitals, made orthogonal by Löwdin's method, and our own script averages over energy, so counts and shares are approximate.", "A shell's centre is the mean energy of the middle 80% of its filled states, over all its element's atoms, and its marks are the means around their 10% and 90% points. Its count includes its share of the bonds, so a formally empty shell has one too.", "Energies are from the valence-band top, and states are counted down to −12 eV, or −17 for Rb 4p, Sb 5s and Sb 5p. A shell may have gaps between its marks, so its centre is a mean and needn't be a level. Weight in a distant band can pull a mark far out, and the centre too.", "The shares of the highest filled and the lowest empty state are means over any states that are degenerate with them. Those within 0.3 eV can differ, since a flatter band nearby can outweigh that state.", "These states are calculated without spin–orbit coupling, which would split Rb 4p and Sb 5p.", "The remaining notes are on the crystal's structure and ground state.", "Without spin–orbit coupling, a narrow gap in r²SCAN+rVV10 of a compound of Sb, Te, Hg or Tl can be too wide as well as too narrow."], "caution": "Some of these results are doubtful; see the notes after them.", "values": {"filled_shells": {"Rb 4p": {"electrons_per_atom": 6.0, "centre_eV": -12.13, "lower_mark_eV": -12.3, "upper_mark_eV": -12.0}, "Ag 4d": {"electrons_per_atom": 9.9, "centre_eV": -4.35, "lower_mark_eV": -5.0, "upper_mark_eV": -3.7}, "Sb 5s": {"electrons_per_atom": 1.7, "centre_eV": -8.49, "lower_mark_eV": -9.0, "upper_mark_eV": -5.6}, "Sb 5p": {"electrons_per_atom": 4.5, "centre_eV": -1.26, "lower_mark_eV": -3.5, "upper_mark_eV": -0.5}}, "shares_within_0.3_eV_of_the_valence_band_top_percent": {"Sb 5p": 84, "Ag 4d": 6, "the rest": 10}, "shares_within_0.3_eV_of_the_conduction_band_bottom_percent": {"Sb 5p": 6, "Sb 5s": 1, "the rest": 93}, "shares_of_the_highest_filled_state_percent": {"Sb 5p": 83, "Ag 4d": 5, "the rest": 12}, "shares_of_the_lowest_empty_state_percent": {"Sb 5s": 1, "Sb 5p": 1, "the rest": 98}}, "structure": {"cell": {"a": 5.871, "b": 5.812, "c": 7.546, "beta": 105.87}, "sites": [["Rb", "2e", 0.4198, 0.25, 0.8144], ["Na", "2e", 0.7923, 0.25, 0.5055], ["Ag", "2a", 0, 0, 0], ["Sb", "2e", 0.2121, 0.25, 0.3005]], "relaxed_in": "r²SCAN+rVV10", "starting_structure": "a calculated one from the Open Quantum Materials Database"}, "ground_state": {"method": "r²SCAN+rVV10", "program": "our DFT code", "energy_above_hull_meV_per_atom": 7, "magnetic_order": "none"}, "notes_on_the_results": {"notes": ["The highest energy at which Rb 4p holds most of the states is −11.99 eV, and the next band begins 2.80 eV above that.", "The rest of the states lies in shells that aren't named, such as most elements' outer s, or in no orbital, as between the atoms. At the conduction-band bottom it is so large that the named shells are a poor description. Most metals' empty p shells aren't projected on, so their neighbours' counts and shares take in part of that weight."]}, "run_times": {"this_property": ["Our DFT code, r²SCAN+rVV10 single point with density of states (8 atoms, 100 k-points, 800-point k-mesh for the density of states): 79 s on 16 vCPUs (Intel Xeon)."]}}